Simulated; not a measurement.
{"formula": "Pd3P2S8", "space_group": "P-3m1", "property": "point defect", "of": {"defect": "Gd on Pd's site"}, "method": {"name": "r²SCAN+rVV10 supercell at one k-point, searched from several starting structures in PBEsol, corrected for its size, and set against HSE06's band edges, with the 4f electrons of Gd held in the core, as many as Gd³⁺ has, but put in the valence for a final correction to the energy", "program": "VASP 6.6.1, with our DFT code for the band edges and the permittivity, our DFT code for the search for higher spins, and pydefect 0.10.1 for the correction", "known_error": "This sort of defect wasn't checked systematically, but donors' levels deeper than 0.1 eV were 0.4 eV from measured ones on average, and anion vacancies' 0.6 eV; any level at which the 4f shell of Gd gains or loses an electron is missing, and so is any charge that needs one; formation energies were 0.5 eV off for Schottky and Frenkel pairs, nearly all in halides, and a like calculation of neutral oxygen vacancies was 0.8 eV off. The correction for Gd's 4f electrons hasn't been checked against measurement."}, "notes": ["Charges from +1 to −1 were calculated, in a supercell of 52 atoms whose images lie 10.0 Å apart. There, at one mean-value k-point, away from Γ, VASP relaxed seven defect structures with PBEsol, and then, with r²SCAN+rVV10, the best at each charge that the defect held. A relaxation stops, often at its first step in the second functional, once it is predicted to gain under 4 meV more in the first or 8 meV in the second, and that gain is counted. One that runs out of steps may have up to 50 meV left. The size correction (after Kumagai and Oba) uses a static permittivity of 6.9 to 8.1 by axis.", "Only the nearest neighbours are listed, so longer bonds may be left out. In such a compound of Pd, HSE06's gap may be too wide as well as too narrow, and the levels' depths err with it. The edges' error also passes into the formation energies of charged states, and of those with a shallow or localised carrier.", "The remaining notes are on the crystal's structure and ground state.", "The gap in r²SCAN+rVV10 is typically 20 to 30% too narrow, by our tests."], "caution": "Some of these results are doubtful; see the notes after them.", "values": {"host_band_gap_eV": 2.6, "stable_charges": null, "transition_levels": [{"charges": "+1/0", "above_valence_band_eV": null, "below_conduction_band_eV": null}], "formation_energy_with_fermi_level_at_valence_band_top_eV": {"+1": 0.42, "0": null}, "formation_energy_with_fermi_level_in_mid_gap_eV": 1.72, "growth_for_these_energies": {"favours_the_defect": "most", "chemical_potentials_from_elements_at_0_K_eV": {"Gd": -6.06, "Pd": -0.75}, "in_equilibrium_with": ["solid PdPS from the Materials Project", "solid PdS from the Materials Project", "solid GdPS₄ from the Materials Project"]}, "unpaired_electrons_outside_4f_shells": {"+1": 0, "0": 1}}, "structure": {"cell": {"a": 6.882, "c": 7.242}, "sites": [["Pd", "3e", 0.5, 0, 0], ["P", "2d", "1/3", "2/3", 0.3333], ["S", "2d", "1/3", "2/3", 0.5972], ["S", "6i", 0.1794, 0.8206, 0.1872]], "relaxed_in": "r²SCAN+rVV10", "starting_structure": "a measured one from the Crystallography Open Database"}, "ground_state": {"method": "r²SCAN+rVV10", "program": "our DFT code", "energy_above_hull_meV_per_atom": 0, "magnetic_order": "none"}, "notes_on_the_results": {"notes": ["Aligned by the mean electrostatic potential, HSE06's valence-band top lies 0.57 eV below r²SCAN+rVV10's, and its conduction-band bottom 0.36 eV above r²SCAN+rVV10's, whose gap is 1.67 eV with the supercell's settings. Unless it is said below, a deep level stays put while those edges move, so its depth changes by that edge's shift.", "It isn't known whether the defect can turn negative.", "At a charge of +1, it has 5 S at 2.72 to 2.79 Å, 2 Pd at 3.05 Å and 1 P at 3.31 Å, where Pd had 4 S at 2.35 Å and 1 P at 3.13 Å, and lies 0.9 Å off the site. At a charge of 0 the defect has the localised electron. 44% of its orbital is on one Pd, with 32% in all on four S nearby. The Pd's 4 bonds to S, of 2.34 to 2.37 Å, lengthen by between 0.10 and 0.13 Å.", "Where a closed shell's last filled and first empty orbitals lay close in energy and were at least partly localised, our DFT code relaxed it in r²SCAN+rVV10 both without spin and as a triplet. For the charge of −1, where they lay 0.16 eV apart, the triplet puts an electron into the conduction band, and so isn't counted as a state of the defect; its total energy is 0.01 eV lower than the closed shell's. With the true, wider gap the defect might hold such a triplet, so the spin at −1 is unsure in r²SCAN+rVV10. No state with opposed spins and no net moment was sought.", "For the charge of −1 the higher spin is passed over only for how its spread carriers are counted. With the true, wider gap the defect might hold them otherwise than in r²SCAN+rVV10, and that spin might then be the lower. So the energy at a charge of −1 turns on that, and isn't settled. That leaves the list of stable charges unsettled.", "The following capture's numbers are only for information, and aren't settled, since the energy of one of its two charges isn't. At a charge of 0 the defect can capture a hole from the valence-band top, which frees 2.28 eV. The atoms then move, by 1.8 amu^½ Å in mass-weighted distance, and give 0.30 eV to phonons, so the emission peaks at 1.98 eV. By the forces that set off that motion, the phonons' mean energy is 35 meV, and so the Huang–Rhys factor is 8.7. That makes the band 0.24 eV wide at half its height in the cold, and 0.32 eV at 300 K. The two states' parabolas cross 3.2 eV up, which is the classical barrier to capture without light. Any error in HSE06's gap passes into these energies.", "The 4f electrons of Gd are held in the core, so any band edge, level or trapping that they would bring is left out. But the competing phases have those electrons in the valence. So VASP repeated the finished supercell that way at a charge of +1, with the atoms held and seven more unpaired electrons, and likewise the ferromagnetic metal. That moved the formation energy by +0.17 eV at +1, which the energies here include. The change at +1 is taken to hold at charges of 0 and −1 too, where Gd's own state is much the same. At a charge of −1 the extra electrons spread widely from each of the search's usual starting structures that settled in PBEsol, whose conduction band lies too low. So three distorted starting structures were relaxed again at a k-point where that band lies 0.09 eV higher. None gave a settled structure with those electrons localised in the gap. A DX centre isn't ruled out.", "This method gives each carrier all of its band edge's move from r²SCAN to HSE06, or none of it, though a carrier may really take a part. Carriers in a wide orbital are given all of it, which raises the calculated state by 0.7 eV at a charge of −1, and may be too much. So the energy at a charge of −1 turns on that, and isn't settled. That leaves the same results unsettled.", "At a charge of 0 the electron is loosely trapped. In our tests such ones came out up to 1.1 eV deeper than in HSE06, so that charge's energy and levels aren't settled.", "These numbers aren't settled, and are only for information. The charges that came out stable are +1 and 0. With the Fermi level at the valence-band top, the formation energy came out at 2.70 eV at a charge of 0 and 5.66 eV at −1. A localised carrier's energy is from an orbital of the distorted cell without it, and moves with its band edge from r²SCAN to HSE06. Counted from the valence-band top, the runs put the level (+1/0) at 2.28 eV."]}, "run_times": {"this_property": ["Our DFT code, r²SCAN single point, 2 runs (13 atoms): 10 s (48 k-points) and 12 s (144 k-points) on 4 vCPUs (AMD EPYC).", "Our DFT code, r²SCAN single point with band energies, 3 runs (13 atoms): from 9 s (48 k-points, bands at 19 k-points) to 13 s (48 k-points, bands at 40 k-points) on 4 vCPUs (AMD EPYC), summing to 33 s.", "Our DFT code, HSE06 single point (13 atoms, 48 k-points): 34 s on 16 vCPUs (AMD EPYC).", "Our DFT code, r²SCAN DFPT Γ-point phonons, permittivity and Born charges with their ground state (13 atoms, 4×4×4 k-mesh, further k-points of its own for the field's response): 40 s on 16 vCPUs (AMD EPYC).", "pydefect, finite-size charge corrections, 12 runs: 2 to 3 s each on 4 vCPUs, summing to 25 s.", "Our DFT code, r²SCAN+rVV10 relaxation of a supercell's atoms, to compare its spins, 2 runs (52 atoms, 1 k-point): 1.8 min (3 steps) and 5.0 min (spin-polarised, 5 steps) on 4 vCPUs (Intel Xeon).", "Its runs, timed or not, include those on the perfect crystal, and any on an element, but not those behind its hull of competing phases."]}}